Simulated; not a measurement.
{"formula": "VFeRuSi", "space_group": "F-43m", "property": "orbital make-up of the electronic states", "method": {"name": "r²SCAN, with Löwdin's projections of the states", "program": "our DFT code", "known_error": "In our tests on 61 crystals, our DFT code and VASP agreed within 0.05 eV on a centre and 1 point on a share nine times in ten, but another choice of orbitals often changes a share by 10 to 60% of itself, and typically moves a centre by 0.1 eV, or by 0.3 for an early metal's d and 0.7 for a metal's p."}, "notes": ["Our DFT code projects the states on free atoms' orbitals, made orthogonal by Löwdin's method, and our own script averages over energy, so counts and shares are approximate.", "A shell's centre is the mean energy of the middle 80% of its filled states, over all its element's atoms, and its marks are the means around their 10% and 90% points. Its count includes its share of the bonds, so a formally empty shell has one too.", "Energies are from the Fermi level, and states are counted down to −12 eV, or −17 for V 3d and Si 3p. A shell may have gaps between its marks, so its centre is a mean and needn't be a level. Weight in a distant band can pull a mark far out, and the centre too.", "Densities of states are of both spins, and are converged to about 5%, except beside narrow peaks and in dips. Those at the Fermi level are averaged over about 0.1 eV, so beside a steep edge they take in its tail.", "The rest of the states lies in shells that aren't named, such as most elements' outer s, or in no orbital, as between the atoms. Most metals' empty p shells aren't projected on, so their neighbours' counts and shares take in part of that weight.", "The remaining notes are on the crystal's structure and ground state.", "r²SCAN puts the magnetic metals Cr, Fe and Co too low in energy beside many of their compounds, so one that has been made can seem unstable, most of all where that element is among its competing phases.", "r²SCAN can give a metal moments that are too large, or that the real one lacks, and can choose the wrong order."], "caution": "The crystal's structure or ground state is in some doubt; see the notes after the results.", "values": {"filled_shells": {"V 3d": {"electrons_per_atom": 3.9, "centre_eV": -2.86, "lower_mark_eV": -5.6, "upper_mark_eV": -0.9}, "Fe 3d": {"electrons_per_atom": 6.9, "centre_eV": -2.35, "lower_mark_eV": -4.6, "upper_mark_eV": -0.7}, "Ru 4d": {"electrons_per_atom": 7.5, "centre_eV": -3.58, "lower_mark_eV": -6.0, "upper_mark_eV": -1.3}, "Si 3p": {"electrons_per_atom": 3.0, "centre_eV": -4.9, "lower_mark_eV": -6.8, "upper_mark_eV": -1.9}}, "states_at_the_fermi_level_per_eV_per_atom": 0.5, "mean_states_per_eV_per_atom_in_ranges_from_the_fermi_level": {"−1.5 to 0 eV": 0.66, "−0.3 to 0 eV": 0.55, "0 to 0.3 eV": 0.55, "0 to 1.5 eV": 1.11}, "shares_at_the_fermi_level_percent": {"V 3d": 38, "Fe 3d": 29, "Ru 4d": 19, "Si 3p": 8, "the rest": 5}, "states_at_the_fermi_level_per_eV_per_atom_of_its_element": {"V 3d": 0.77, "Fe 3d": 0.58, "Ru 4d": 0.39, "Si 3p": 0.16}}, "structure": {"cell": {"a": 5.797}, "sites": [["V", "4a", 0, 0, 0], ["Fe", "4c", 0.25, 0.25, 0.25], ["Ru", "4d", 0.75, 0.75, 0.75], ["Si", "4b", 0.5, 0.5, 0.5]], "relaxed_in": "r²SCAN", "starting_structure": "a calculated one from the Open Quantum Materials Database"}, "ground_state": {"method": "r²SCAN", "program": "our DFT code", "energy_above_hull_meV_per_atom": 38, "magnetic_order": "antiferromagnetic"}, "notes_on_the_results": {"notes": ["Within 1.5 eV of the Fermi level the density of states, per eV and atom and averaged over about 0.1 eV, is highest (2.21) at +1.40 eV. Within 1.5 eV of the Fermi level it is lowest (0.33) at −0.50 eV.", "The remaining notes are on the crystal's structure and ground state.", "In its magnetic order, a distortion strains the crystal by up to 1.9%, which is averaged out in the structure that is given."]}, "run_times": {"this_property": ["Our DFT code, r²SCAN single point with density of states (8 atoms, 486 k-points, 2,816-point k-mesh for the density of states, spin-polarised): 51 s on 16 vCPUs (AMD EPYC)."]}}